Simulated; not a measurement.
{"formula": "La2Co3", "space_group": "Fdd2", "property": "relaxed structure and formation energy", "method": {"name": "r²SCAN", "program": "dft", "known_error": "On magnetic metals in our tests, it missed measured formation enthalpies by 0.08 eV per atom and volumes by 2% on average. Its competing phases and elements may have used any of our builds. Put on one zero, their energies agreed within 0.13 meV per atom in nine of ten, but about one magnetic run in fifty ended in another state."}, "notes": ["A learned potential took the relaxation's first steps, and DFT finished it. No distortion of lower symmetry was looked for, except any that an order of spins or orbitals brings, so the crystal may be unstable against one.", "The hull is built from a list of measured and predicted phases of these elements, in the same method. Most of those were relaxed by a learned potential and then loosely by DFT, which in a few left the potential's cell as it was.", "In our tests the cohesive energies of 22 transition metals missed by 0.4 eV per atom on average, and a compound carries its elements' errors in proportion.", "The states at the Fermi level are averaged over about 0.1 eV.", "A label such as Co1 counts that element's sites, in the structure's order.", "The formation energy is relative to double hcp La and ferromagnetic fcc Co (lower in r²SCAN than its usual form).", "r²SCAN puts the magnetic metals Cr, Fe and Co too low in energy beside many of their compounds, so one that has been made can seem unstable, most of all where that element is among its competing phases. In our tests, the formation energies of CoSb, Co₂P, Zr₂Co, HfCo₂, FeGe, FeSi and Cr₃Si lay about 0.1 to 0.2 eV per atom above measured ones, but those of Pt's alloys with Cr or Fe (CrPt₃, FePt, FePt₃ and Fe₃Pt) lay about as far below.", "r²SCAN can give a metal moments that are too large, or that the real one lacks, and can choose the wrong order."], "structure": {"cell": {"a": 10.235, "b": 14.105, "c": 5.594}, "sites": [["La", "16b", 0.0842, 0.2065, 0], ["Co", "8a", 0, 0, 0.274], ["Co", "16b", 0.0967, 0.1287, 0.4664]], "relaxed_in": "r²SCAN", "before_relaxation": {"source": "a calculated one from the Alexandria database", "space_group": "Fdd2", "cell": {"a": 9.148, "b": 15.198, "c": 5.52}, "sites": [["La", "16b", 0.0801, 0.2032, 0], ["Co", "8a", 0, 0, 0.2597], ["Co", "16b", 0.0866, 0.1261, 0.4732]]}}, "values": {"formation_energy_eV_per_atom": 0.055, "energy_above_hull_meV_per_atom": 112, "cohesive_energy_eV_per_atom": 4.35, "band_gap_eV": 0.0, "states_at_fermi_level_per_eV_per_atom": 0.46, "unenhanced_sommerfeld_coefficient_mJ_per_K2_per_mol_of_atoms": 1.08, "density_g_per_cm3": 7.48, "volume_Å3_per_atom": 20.19, "magnetic_order": "ferromagnetic", "kind_of_order_is_decided_in_this_method": true, "net_moment_μB_per_formula_unit": 3.06, "dimensions_of_bonding": 3, "is_polar": true, "nearest_neighbours_Å": {"Co–Co": 2.33, "La–Co": 2.83}, "neighbours": {"La": "10 Co at 2.83 to 3.48 Å and 7 La at 3.51 to 3.88 Å", "Co1": "4 Co (2 at 2.33 and 2 at 2.34 Å) and 8 La at 3.22 to 3.48 Å [distorted icosahedron]", "Co2": "4 Co (1 at 2.33, 1 at 2.34 and 2 at 2.92 Å, the nearest two 156° apart) and 6 La at 2.83 to 3.34 Å"}, "lowest_mixture_of_other_formulas": [{"formula": "LaCo", "space_group": "P6_3/mmc", "share_of_atoms": 0.6, "formation_energy_eV_per_atom": -0.07, "structure_is_from": "our own calculations"}, {"formula": "LaCo3", "space_group": "R-3m", "share_of_atoms": 0.4, "formation_energy_eV_per_atom": -0.036, "structure_is_from": "Alexandria"}], "energy_above_that_mixture_meV_per_atom": 112}, "measured": ["Measured on La2Co3 (Cmce): volume 19.59 Å³/atom (diffraction)."], "notes_on_the_results": {"notes": ["Another structure of this formula, a measured one (COD 1524411) in space group Cmce, lies 74 meV per atom below the crystal. That structure has a formation energy of −0.019 eV per atom and 20.0 Å³ per atom, and is listed with 10 atoms in its primitive cell. On its own mesh of k-points, that structure's gap is zero in r²SCAN."]}, "run_times": {"relaxation_and_ground_state": ["The learned potential PET-OMat, first guess at the structure, which DFT may not use (10 atoms): 6 s on 4 vCPUs (Intel Xeon).", "r²SCAN single point, 7 runs: from 16 s (10 atoms, 48 k-points, spin-polarised) to 2.4 min (10 atoms, 240 k-points, spin-polarised, light settings) on 4 vCPUs (Intel Xeon), summing to 7.6 min.", "r²SCAN single point, 13 runs (spin-polarised): from 20 s to 2.1 min (both of those: 10 atoms, 240 k-points, light settings) on 16 vCPUs, summing to 14 min.", "r²SCAN relaxation, 6 runs (spin-polarised): from 37 s (10 atoms, 240 k-points, 2 steps) to 6.1 min (20 atoms, 108 k-points, 9 steps) on 16 vCPUs, summing to 17 min.", "r²SCAN single point with band energies, 2 runs (10 atoms, 480 k-points, spin-polarised): 77 s (bands at 39 k-points) and 2.0 min (bands at 195 k-points) on 16 vCPUs (Intel Xeon).", "Together these used 9.7 vCPU-hours."]}}